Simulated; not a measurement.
{"formula": "Mn2Ga3", "space_group": "P-3m1", "property": "magnetic moments under pressure", "method": {"name": "r²SCAN, from cells of slightly less and more volume with the shape and atoms relaxed, at 0 K", "program": "dft", "known_error": "In our tests of r²SCAN on three strongly magnetic metals, the net moment's fall with pressure was within 12% of the measured one in two of them, but three times too small in YFe₂, and in 29 crystals whose d ln m/d ln V was 1 or more, another meta-GGA found no magnetic order in half, and typically differed by a factor of two in the rest."}, "notes": ["r²SCAN can give V, Cr or Mn moments that are too large, or that the real metal lacks, and may then make it far too soft. In one test, on ten metals in which a third or more of the atoms were of those elements and had at least 1 μB, three bulk moduli were 24 to 43% below the measured ones, and the rest within 18%.", "The remaining notes are on the crystal's structure and ground state.", "r²SCAN can give a metal moments that are too large, or that the real one lacks, and can choose the wrong order.", "r²SCAN's large moments on Mn made several metals' volumes over 5% too large in our tests."], "caution": "The crystal's structure or ground state is in some doubt; see the notes after the results.", "values": {"log_moment_slope_with_log_volume": 0.72, "hydrostatic_bulk_modulus_GPa": 80.3}, "structure": {"cell": {"a": 4.24, "c": 5.128}, "sites": [["Mn", "2d", "1/3", "2/3", 0.1396], ["Ga", "1a", 0, 0, 0], ["Ga", "2d", "1/3", "2/3", 0.6329]], "relaxed_in": "r²SCAN", "starting_structure": "a calculated one from the Alexandria database"}, "ground_state": {"method": "r²SCAN", "program": "dft", "energy_above_hull_meV_per_atom": 53, "magnetic_order": "ferromagnetic", "kind_of_order_is_decided_in_this_method": false}, "notes_on_the_results": {"notes": ["With 2% less and more volume (steps of 0.02 in ln V), and the shape and atoms relaxed, in the same magnetic order, the pressure changes by +1.63 and −1.58 GPa, which is a bulk modulus of 80.3 GPa. Each 1% of volume changes a by 0.37% and c by 0.26%.", "The integral of the spin density's size, which is 1.55 μB per atom, changes by −1.56% when squeezed and by +1.34% when stretched, so d ln m/d ln V is 0.72. The net moment changes by −0.091 and +0.065 μB per formula unit.", "The remaining notes are on the crystal's structure and ground state.", "Learned potentials relaxed some other structures of this formula and put them higher, and DFT didn't calculate them, so one may still be lower.", "The magnetic order is undecided, since the lowest states are too close to rank with confidence."]}, "run_times": {"this_property": ["r²SCAN relaxation in a fixed cell, 5 runs (5 atoms, 1,152 k-points, spin-polarised): from 12 s to 14 s (both of those: 3 steps) on 16 vCPUs (AMD EPYC), summing to 66 s."]}}